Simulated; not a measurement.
{"formula": "CuInTe2", "space_group": "I-42d", "property": "the elastic constants, and the bulk, shear and Young's moduli", "method": {"name": "small strains, starting from the crystal as relaxed in vdW-DF-cx", "program": "VASP 6.6.1", "run_in": "vdW-DF-cx", "as_run": ["VASP strained the relaxed crystal, in vdW-DF-cx."], "in_general": "The cell is strained slightly along each independent direction, its atoms are relaxed, and the elastic constants are read from the stresses, in the ground state's own method and magnetic order. The moduli are Hill's means for a dense polycrystal at 0 K. They say how a perfect crystal gives at first, and nothing of when it yields or breaks. Our DFT code, VASP or ABINIT gives the forces and stresses, and our own scripts fit the constants to them. Outside our DFT code they also relax the atoms, and they correct VASP's stress for its cutoff."}, "notes": ["VASP strained the relaxed crystal, in vdW-DF-cx."], "values": {"bulk_modulus_in_GPa": 49, "shear_modulus_in_GPa": 19, "Young's_modulus_in_GPa": 51}, "structure": {"cell": {"a": 6.207, "c": 12.45}, "sites": [["Cu", "4a", 0, 0, 0], ["In", "4b", 0, 0, 0.5], ["Te", "8d", 0.2136, 0.25, 0.125]], "relaxed_in": "vdW-DF-cx", "starting_structure": "a measured one from the Crystallography Open Database"}, "notes_on_the_results": {"notes": ["Elastic constants in GPa (atoms relaxed under strains of about 2%, x along a and y in the plane of a and b): C₁₁ = 64.5, C₁₂ = 41.7, C₁₃ = 40.8, C₃₃ = 64.2, C₄₄ = 26.3, C₆₆ = 27.0.", "A polycrystal, by Hill's mean: bulk modulus 48.9 GPa, shear modulus 19.1 GPa, Young's modulus 50.6 GPa, Poisson's ratio 0.33."]}, "run_times": {"this_calculation": ["The learned potential PET-OMat, finite-difference Hessian to precondition DFT's relaxation, 4 runs (8 atoms): 9 to 11 s each on 4 vCPUs (Intel Xeon), summing to 40 s.", "VASP, vdW-DF-cx relaxation in a fixed cell for the elastic constants, 4 runs (8 atoms, 11×11×11 k-mesh, 3 steps): 12 to 36 min each on 16 vCPUs, summing to 94 min.", "Together these used 25 vCPU-hours."]}}